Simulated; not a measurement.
{"formula": "TiV4Mn", "space_group": "C2/m", "property": "relaxed structure and formation energy", "method": {"name": "r²SCAN", "program": "dft", "known_error": "On magnetic metals in our tests, it missed measured formation enthalpies by 0.08 eV per atom and volumes by 2% on average. Its competing phases and elements may have used any of our builds. Put on one zero, their energies agreed within 0.13 meV per atom in nine of ten, but about one magnetic run in fifty ended in another state."}, "notes": ["A learned potential took the relaxation's first steps, and DFT finished it. No distortion of lower symmetry was looked for, except any that an order of spins or orbitals brings, so the crystal may be unstable against one.", "The hull is built from a list of measured and predicted phases of these elements, in the same method. Most of those were relaxed by a learned potential and then loosely by DFT, which in a few left the potential's cell as it was.", "In our tests the cohesive energies of 22 transition metals missed by 0.4 eV per atom on average, and a compound carries its elements' errors in proportion.", "The states at the Fermi level are averaged over about 0.1 eV.", "A label such as V1 counts that element's sites, in the structure's order.", "The formation energy is relative to ω-Ti (lower in r²SCAN than its usual form), bcc V and antiferromagnetic δ-Mn (lower in r²SCAN than its usual form).", "Our list of phases has no other structure of this formula, so none was compared.", "r²SCAN can give a metal moments that are too large, or that the real one lacks, and can choose the wrong order."], "structure": {"cell": {"a": 9.148, "b": 4.206, "c": 5.375, "beta": 126.27}, "sites": [["Ti", "2a", 0, 0, 0], ["V", "4i", 0.3214, 0, 0.6482], ["V", "4i", 0.3419, 0, 0.1684], ["Mn", "2c", 0, 0, 0.5]], "relaxed_in": "r²SCAN", "before_relaxation": {"source": "a calculated one from the Alexandria database", "space_group": "C2/m", "cell": {"a": 8.932, "b": 4.288, "c": 5.017, "beta": 123.12}, "sites": [["Ti", "2a", 0, 0, 0], ["V", "4i", 0.3172, 0, 0.655], ["V", "4i", 0.3452, 0, 0.1819], ["Mn", "2c", 0, 0, 0.5]]}}, "values": {"formation_energy_eV_per_atom": -0.027, "energy_above_hull_meV_per_atom": 55, "cohesive_energy_eV_per_atom": 4.46, "band_gap_eV": 0.0, "states_at_fermi_level_per_eV_per_atom": 1.02, "unenhanced_sommerfeld_coefficient_mJ_per_K2_per_mol_of_atoms": 2.4, "density_g_per_cm3": 6.11, "volume_Å3_per_atom": 13.89, "magnetic_order": "antiferromagnetic", "kind_of_order_is_decided_in_this_method": true, "net_moment_μB_per_formula_unit": 0.0, "dimensions_of_bonding": 3, "is_polar": false, "nearest_neighbours_Å": {"V–V": 2.49, "V–Mn": 2.55, "Ti–V": 2.65}, "neighbours": {"Ti": "12 V at 2.65 to 2.98 Å and 2 Mn at 2.69 Å", "V1": "8 V (5 at 2.49 to 2.69 and 3 at 3.06 to 3.22 Å), 3 Mn (1 at 2.55 and 2 at 3.04 Å) and 3 Ti (2 at 2.65 and 1 at 2.94 Å)", "V2": "3 Mn (2 at 2.58 and 1 at 3.07 Å), 8 V at 2.62 to 3.06 Å and 3 Ti (1 at 2.69 and 2 at 2.98 Å)", "Mn": "12 V (6 at 2.55 to 2.58 and 6 at 3.04 to 3.07 Å) and 2 Ti at 2.69 Å"}, "lowest_mixture_of_other_formulas": [{"formula": "TiV2", "space_group": "I4/mmm", "share_of_atoms": 0.5, "formation_energy_eV_per_atom": -0.016, "structure_is_from": "Alexandria"}, {"formula": "VMn", "space_group": "Pm-3m", "share_of_atoms": 0.333, "formation_energy_eV_per_atom": -0.224, "structure_is_from": "the Materials Project"}, {"formula": "V", "share_of_atoms": 0.167}], "energy_above_that_mixture_meV_per_atom": 55}, "run_times": {"relaxation_and_ground_state": ["The learned potential PET-OMat, first guess at the structure, which DFT may not use (6 atoms): 8 s on 4 vCPUs (AMD EPYC).", "r²SCAN single point, 24 runs (6 atoms): from 8 s (384 k-points, light settings) to 49 s (384 k-points, spin-polarised, light settings) on 4 vCPUs (AMD EPYC), summing to 8.3 min.", "r²SCAN single point, 30 runs (spin-polarised): from 10 s (12 atoms, 200 k-points, light settings) to 43 s (12 atoms, 576 k-points) on 16 vCPUs (AMD EPYC), summing to 9.6 min.", "r²SCAN relaxation, 13 runs: from 13 s (12 atoms, 224 k-points, spin-polarised, 2 steps) to 67 s (6 atoms, 480 k-points, spin-polarised, 18 steps) on 16 vCPUs (AMD EPYC), summing to 8.0 min.", "r²SCAN single point, 6 runs (6 atoms, spin-polarised): from 36 s (120 k-points) to 3.1 min (392 k-points, light settings) on 4 vCPUs (AMD EPYC), summing to 12 min.", "r²SCAN single point with band energies (12 atoms, 540 k-points, bands at 366 k-points, spin-polarised): 40 s on 16 vCPUs (AMD EPYC).", "Together these used 6.2 vCPU-hours."]}}